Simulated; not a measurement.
{"formula": "AgAlSiTe4", "space_group": "I-4", "property": "lattice thermal conductivity", "of": {"temperature_K": 600}, "method": {"name": "the phonons' Boltzmann equation with three-phonon, four-phonon and isotope scattering, and wave-like tunnelling between branches, on forces from r²SCAN+rVV10", "program": "The DFT code, phono3py 4.13 and FourPhonon 1.3, with our own scripts for the force constants", "known_error": "In our test of r²SCAN near 300 K on 44 crystals that are bonded in three dimensions, it lay typically 13% above single crystals' measured values and 50% above polycrystals', and one in ten was off by a factor of 2."}, "notes": ["The crystal is taken as perfectly ordered, and any mixing of its elements on one kind of site, as in a solid solution, would usually lower the conductivity, and greatly if their masses differ widely.", "The conductivity is a mean over directions, for the perfect lattice as it is at 0 K, whether or not that survives to this temperature.", "The force constants were fitted to the forces in 206 randomly displaced supercells, with Born charges found by perturbation theory with r²SCAN.", "The strongest bonds set the cubic forces' share, which says little of a loosely held atom.", "The carriers' medians are weighted by the heat that each mode carries, and that of the free path needn't be the product of the other two. These medians follow whichever modes still carry the heat, so more scattering can raise them.", "Branches are counted from the lowest at each wavevector.", "The phonons' mesh has 1,694 wavevectors, and a listed mode's share of the heat is that of all its equivalent wavevectors together. The modes nearest Γ also stand for the longer waves that the mesh misses, so their shares, and those of the lowest frequencies, depend on the mesh. The four-phonon rates are sampled at random, so the lifetime and share of a mode that is scattered mostly that way can be far off.", "Tunnelling between branches is in the conductivity, and is left out of the shares of the heat and of the medians.", "Wavevectors q are in the reciprocal axes of the conventional cell.", "The values leave out spin–orbit coupling.", "The remaining notes are on the crystal's structure and ground state.", "r²SCAN+rVV10 puts Cu's and Ag's filled d levels too high, so such a compound's gap is typically 0.6 to 1.1 eV too narrow, and can close.", "With spin–orbit coupling a gap in r²SCAN+rVV10 is usually too narrow, so it needn't be nearer the real one than the gap without."], "structure": {"cell": {"a": 6.102, "c": 11.409}, "sites": [["Ag", "2a", 0, 0, 0], ["Al", "2c", 0, 0.5, 0.25], ["Si", "2b", 0, 0, 0.5], ["Te", "8g", 0.2169, 0.2472, 0.6352]], "relaxed_in": "r²SCAN+rVV10", "starting_structure": "a calculated one, made by putting other elements into a structure from the Materials Project or the Crystallography Open Database and relaxing it with the learned potential PET-OMat"}, "values": {"conductivity_W_per_m_K": 1.2, "conductivity_by_axis_W_per_m_K": {"a": 1.2, "b": 1.2, "c": 1.2}, "isotopically_pure_conductivity_W_per_m_K": 1.2, "conductivity_in_100_nm_grains_W_per_m_K": 0.85, "conductivity_by_axis_within_one_100_nm_grain_W_per_m_K": {"a": 0.86, "b": 0.86, "c": 0.82}, "frequency_below_which_heat_is_carried_in_100_nm_grains_cm-1": {"50%": 31, "90%": 80}, "percent_of_heat_by_the_lowest_three_branches_in_100_nm_grains": 79, "lattice_thermal_diffusivity_mm2_per_s": 0.89, "isochoric_heat_capacity_MJ_per_m3_K": 1.34, "heat_carriers": {"median_free_path_nm": 37, "median_speed_km_per_s": 1.7, "median_lifetime_ps": 19, "percent_of_heat_capacity_that_carries_half_the_heat": 0.69}, "frequency_below_which_heat_is_carried_cm-1": {"50%": 26, "90%": 64}, "percent_of_heat_by_frequency_cm-1": {"0 to 10": 6, "10 to 20": 23, "20 to 30": 31, "30 to 40": 20, "40 to 50": 6, "50 to 60": 3, "60 to 70": 2, "70 to 80": 2, "80 to 90": 2, "90 to 100": 1, "over 100": 4}, "percent_of_heat_by_branch": {"1": 34, "2": 28, "3": 23, "4": 2, "5": 2, "6": 2, "7 to 21": 9}, "modes_that_carry_the_most_heat": [{"branch": 3, "at": "q = (1/11, 0, 1/7)", "equivalent_wavevectors": 8, "frequency_cm-1": 23, "speed_km_per_s": 3.3, "lifetime_ps": 28, "percent_of_heat": 4.0}, {"branch": 3, "at": "q = (1/11, 0, 0)", "equivalent_wavevectors": 4, "frequency_cm-1": 16, "speed_km_per_s": 3.1, "lifetime_ps": 43, "percent_of_heat": 3.3}, {"branch": 1, "at": "q = (1/11, 0, 1/7)", "equivalent_wavevectors": 8, "frequency_cm-1": 9, "speed_km_per_s": 1.5, "lifetime_ps": 100, "percent_of_heat": 3.1}, {"branch": 3, "at": "q = (0, 0, 1/7)", "equivalent_wavevectors": 2, "frequency_cm-1": 13, "speed_km_per_s": 3.1, "lifetime_ps": 85, "percent_of_heat": 2.6}, {"branch": 2, "at": "q = (1/11, 0, 0)", "equivalent_wavevectors": 4, "frequency_cm-1": 11, "speed_km_per_s": 2.1, "lifetime_ps": 67, "percent_of_heat": 2.5}, {"branch": 2, "at": "q = (1/11, 0, 1/7)", "equivalent_wavevectors": 8, "frequency_cm-1": 15, "speed_km_per_s": 2.2, "lifetime_ps": 34, "percent_of_heat": 2.1}, {"branch": 1, "at": "q = (1/11, 0, 0)", "equivalent_wavevectors": 4, "frequency_cm-1": 11, "speed_km_per_s": 2.1, "lifetime_ps": 54, "percent_of_heat": 2.1}, {"branch": 3, "at": "q = (1/11, 1/11, 1/7)", "equivalent_wavevectors": 8, "frequency_cm-1": 29, "speed_km_per_s": 3.2, "lifetime_ps": 17, "percent_of_heat": 2.0}], "heat_capacity_weighted_anharmonic_linewidth_percent_of_frequency": 3.3, "that_linewidth_without_four_phonon_scattering_percent": 1.9, "cubic_forces_at_classical_thermal_displacements_percent_of_harmonic": 27, "four_phonon_percent_of_heat_carrying_phonons_scattering": 19, "tunnelling_percent_of_conductivity": 7}, "ground_state": {"method": "r²SCAN+rVV10", "program": "dft", "energy_above_hull_meV_per_atom": 0, "magnetic_order": "none"}, "notes_on_the_results": {"notes": ["The conductivity would be 25% higher without four-phonon scattering, and unchanged in the relaxation-time approximation.", "Our own correction for the longest sound waves, which phono3py's mesh samples poorly, gives 11% of the conductivity.", "The grains' walls are taken to scatter every phonon. The conductivity in grains includes 0.09 W/(m K) of tunnelling, which was calculated again with the walls' scattering added to the modes' widths. The values by axis within one grain include tunnelling.", "Tunnelling isn't calculated again for the mean values without four-phonon scattering and with one isotope of each element, but is held at 0.09 W/(m K).", "By the fitted force constants, the lowest optical mode at Γ is 46 cm⁻¹, moving the atoms mostly perpendicular to c, with 61% of its kinetic energy on Te and 35% on Ag; and the lowest mode of the waves that double the cell, at q = (1/2, 1/2, 0), is 37 cm⁻¹, moving the atoms mostly perpendicular to c, with 50% of its kinetic energy on Te and 47% on Ag. Under 40 cm⁻¹ the fit can be off by tens of cm⁻¹, and can hide a weak instability. A mode can be low because its atoms are heavy, so these shares needn't show which atom is held most loosely.", "A separate calculation of its harmonic spectrum, by frozen waves, found no imaginary mode at its own wavevectors."]}, "run_times": {"this_property": ["Drawing of randomly displaced supercells: 1 s on 4 vCPUs (AMD EPYC).", "r²SCAN+rVV10 single point, 156 runs: from 6 s (35 atoms, 6 k-points) to 47 s (35 atoms, 9 k-points) on 16 vCPUs, summing to 27 min.", "r²SCAN+rVV10 single point, 54 runs (21 atoms): from 15 s (9 k-points) to 25 s (12 k-points) on 4 vCPUs (AMD EPYC), summing to 17 min.", "r²SCAN DFPT permittivity and Born charges with their ground state (7 atoms, 75 k-points, further k-points of its own for the field's response): 16 s on 16 vCPUs (AMD EPYC).", "phono3py and FourPhonon, phonon Boltzmann transport with three-phonon scattering and randomly sampled four-phonon processes, after a fit of force constants to given forces (7 atoms, 1,694 three-phonon q-points): 4.0 min on 16 vCPUs (AMD EPYC).", "Together these used 9.5 vCPU-hours."]}}